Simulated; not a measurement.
{"title": "GaCl₃(g) + H* → GaCl₂* + HCl(g), at a surface In atom on H-covered InN(0001)", "sort": "exchange with a surface group", "process": "epitaxy on InN from the vapour, or its doping, pretreatment or contamination", "equation": "GaCl₃(g) + H* → GaCl₂* + HCl(g)", "surface": "H-covered InN(0001): the face that ends in In. Three top atoms in four bear H. The site is a surface In atom. In the equation, * marks a group on the surface.", "molecules": ["gallium trichloride"], "series": [{"series": "exchange with a surface group, as the crystal changes (reaction: GaCl₃(g) + H* → GaCl₂* + HCl(g); face: (0001); cover of the other sites: H)", "what_changes": "the crystal", "here": "InN, at a surface In atom, with one top atom in four uncovered"}, {"series": "exchange with a surface group, as the reaction changes (crystal: InN; face: (0001); cover of the other sites: H; at a surface In atom, with one top atom in four uncovered)", "what_changes": "the reaction", "here": "GaCl₃(g) + H* → GaCl₂* + HCl(g)"}, {"series": "exchange with a surface group, as the face changes (reaction: GaCl₃(g) + H* → GaCl₂* + HCl(g); crystal: InN; cover of the other sites: H)", "what_changes": "the face", "here": "(0001), at a surface In atom, with one top atom in four uncovered"}], "method": {"slab": "The slab has 8 atomic layers, and was built at the bulk's r²SCAN+rVV10 lattice constants. Its lowest two layers are held, as is the underside's ending of H on three dangling bonds in four and BF₃ on the fourth. The top's reconstruction and cover were chosen, and weren't tested against others. For this record DFT relaxed all but the 45 held atoms of the slab's 126 (In₄₈B₃N₄₈H₁₈F₉), in a periodic cell of 12.25 by 12.25 Å at 120° (1.30 nm²) that is 30 Å high.", "dft": "Plane-wave PAW DFT in our DFT code, with a cutoff of 570 eV (around which the plane waves fade out), a 2×2 mesh of k-points shifted from Γ by 0.5 and 0.5 of a step, Gaussian smearing of 0.02 eV and a dipole correction. Each gas is one molecule in a box, at the same cutoff. Structures were converged on r²SCAN+rVV10's own forces, to 0.03 eV/Å unless a doubt says otherwise, by our optimiser, in which a learned potential only chooses the next point. Each energy is then a single point with a search for lower electronic states, magnetic ones included. The values in HSE06-D3(BJ), rev-vdW-DF2, RPBE and ωB97M-V are such single points on r²SCAN+rVV10's structures, and not those methods' own minima or saddles. RPBE has no dispersion term, so can put a state that dispersion binds, as it does a large adsorbed molecule, far too high.", "search": "Paths were searched with the potential PET-MAD (PET-MAD-S 1.6, learned from r²SCAN without spin), with D3(BJ) added. From 1 choice of reacting atoms it relaxed 316 poses with the bonds half made, tried to climb from 36 of them to saddles, and drove the bonds from 30 other starts, and found 21 paths, repeats included. 7 of the lowest paths were then tried in DFT. A path, or another reaction altogether, may exist.", "zero_point_terms": "They are harmonic, from the vibrations of 9 atoms at and around the reacting bonds, with all the others held. Each is for r²SCAN+rVV10's own states, and needn't suit a method whose value is between others.", "warnings": "The optimiser's points go through the program's interface for dynamics, which can warn of a trajectory's energy whenever the search jumps to an unrelated structure. A real change of electronic state at a given structure shows against its single point, and is then listed as a doubt."}, "known_errors": ["This sort of step hasn't been checked against measurements. Where 17 of our saddles' energies from the gas were set against experiments, mostly for small molecules on silicon and metals, r²SCAN+rVV10 was off by 0.38 eV on average (70% of their mean size), and too low in 16. On the same structures the error was 0.30 eV (55%) in rev-vdW-DF2, 0.28 eV (51%) in RPBE.", "In 94 random steps of this kind, a second search with two to four times the tries found a path more than 0.1 eV lower, or one with no barrier, in 6, where barriers averaged 1.0 eV. Six slower ones hadn't ended, and neither search can find a mechanism that wasn't among its routes.", "On our structures, mostly of non-metals, VASP's single points repeated 133 of r²SCAN+rVV10's barriers to 0.008 eV on average (1% of their mean size), and 159 reaction energies to 0.012 eV (1%). A finer k-mesh moved such values by under 0.01 eV on average (under 1%), and by 0.17 eV at most.", "Energies are electronic ones, extrapolated to no smearing, with no zero-point, thermal or entropy terms and no spin–orbit coupling. They hold for this slab and coverage, and the slab's size wasn't varied for this case."], "doubts": ["Some of these results are doubtful; see the notes after them."], "reacting_bonds": {"where_the_product's_search_began": "the molecule's Cl atom bonds to the surface group's H atom, and the rest of the molecule stays on the surface", "bonds_to_form": ["Cl128–H125"], "bonds_to_break": ["In6–H125"], "pairs_that_the_search_drew_together": ["Ga127–In6"], "bonds_free_to_break_or_stay": ["Ga127–Cl128"]}, "outcome": "No path for this step was found, so the barrier is unknown. One search ended thus: “The search hadn't ended after 540 DFT calculations.” The product is the lowest that a separate search with the potential found, relaxed by DFT.", "values": [{"quantity": "barrier", "definition": "No path was found.", "eV": null}, {"quantity": "adsorption energy", "definition": "The energy of the adsorbed complex less that of the reactants apart. It's negative where the gas binds, before it reacts. Only places near the reacting sites were searched.", "eV": {"r²SCAN+rVV10": -1.73, "HSE06-D3(BJ)": -1.87, "rev-vdW-DF2": -1.49, "RPBE": -0.71, "ωB97M-V": -1.68}, "agreement": "The slab's 4 methods with dispersion agree on the sign, and span 0.38 eV, or 22% of r²SCAN+rVV10's value. RPBE, without dispersion, has the same sign as r²SCAN+rVV10.", "zero_point_term_to_add_eV": {"r²SCAN+rVV10": 0.04}}, {"quantity": "reaction energy", "definition": "The energy of the products apart less that of the reactants apart. It's negative where the step releases energy.", "eV": {"r²SCAN+rVV10": -1.15, "HSE06-D3(BJ)": -1.32, "rev-vdW-DF2": -1.06, "RPBE": -0.52, "ωB97M-V": -1.1}, "agreement": "The slab's 4 methods with dispersion agree on the sign, and span 0.26 eV, or 23% of r²SCAN+rVV10's value. RPBE, without dispersion, has the same sign as r²SCAN+rVV10.", "zero_point_term_to_add_eV": {"r²SCAN+rVV10": 0.01}}], "states": {"about": "All of these are r²SCAN+rVV10's, unless a key names another method. An atom's number is its place in the cell, and a bonded neighbour is any atom within about 1.3 times the sum of the covalent radii, which at a saddle can be a mere contact. Energies count from the surface before the step, with any arriving gas far away. Stiff vibrations are the harmonic ones above 1300 cm⁻¹, of the atoms around the reacting bonds alone. A slab's gap and edges are those of the whole thin slab at its k-points, surface states and underside included, so they aren't the material's own. Those points omit Γ, so they can overstate even the slab's gap, and serve only to compare states. Where a molecule has no bound empty level, its LUMO is a state of its box. The dipole is the whole cell's, and is positive where its positive end is on top.", "in_order": [{"state": "the surface before the step", "is": "a minimum", "lengths_Å": {"In6–H125": 1.73}, "stiff_vibrations_per_cm": [1778], "bonded_neighbours_Å": {"In6": "H125 1.73, N17 2.18, N16 2.20, N20 2.20", "H125": "In6 1.73"}, "bader_charges_e": {"In6": 1.39, "H125": -0.34}, "gap_eV": {"r²SCAN+rVV10": 1.37, "HSE06-D3(BJ)": 1.99}, "band_edges_from_the_vacuum_eV": {"r²SCAN+rVV10": {"highest_filled": -6.63, "lowest_empty": -5.27}, "HSE06-D3(BJ)": {"highest_filled": -7.07, "lowest_empty": -5.08}}, "dipole_e_Å": 0.76}, {"state": "the arriving gas", "is": "a molecule of GaCl₃", "lengths_Å": {"Ga127–Cl128": 2.1}, "bonded_neighbours_Å": {"Ga127": "Cl129 2.10, Cl128 2.10, Cl130 2.10", "Cl128": "Ga127 2.10"}, "bader_charges_e": {"Ga127": 1.61, "Cl128": -0.54}, "homo_lumo_gap_eV": {"r²SCAN+rVV10": 5.66, "HSE06-D3(BJ)": 6.61}}, {"state": "the adsorbed complex", "is": "a minimum off the path, the lowest that was found with the gas whole and none of the step's bonds parted, which may lie at another site", "energy_eV": -1.73, "lengths_Å": {"Ga127–Cl128": 2.32, "Ga127–H125": 1.65, "Cl128–In10": 2.57}, "stiff_vibrations_per_cm": [1711], "bonded_neighbours_Å": {"In10": "N24 2.13, N22 2.13, N20 2.14, Cl128 2.57", "H125": "Ga127 1.65, In6 1.94", "Ga127": "H125 1.65, Cl129 2.12, Cl130 2.12, Cl128 2.32", "Cl128": "Ga127 2.32, In10 2.57"}, "bader_charges_e": {"In10": 1.54, "H125": -0.44, "Ga127": 1.56, "Cl128": -0.61, "sum over the atoms from the gas": -0.17}, "gap_eV": {"r²SCAN+rVV10": 1.37, "HSE06-D3(BJ)": 2.0}, "dipole_e_Å": 0.38, "other_bonds_since_the_reactants": "In10–Cl128 and H125–Ga127 formed"}, {"state": "the surface after the step", "is": "a minimum", "lengths_Å": {"Ga127–In6": 2.62}, "bonded_neighbours_Å": {"In6": "N17 2.16, N20 2.19, N16 2.21, Ga127 2.62", "Ga127": "H119 1.82, Cl129 2.14, Cl130 2.43, In6 2.62"}, "bader_charges_e": {"In6": 1.21, "Ga127": 0.92}, "gap_eV": {"r²SCAN+rVV10": 1.35, "HSE06-D3(BJ)": 1.87}, "band_edges_from_the_vacuum_eV": {"r²SCAN+rVV10": {"highest_filled": -6.99, "lowest_empty": -5.64}, "HSE06-D3(BJ)": {"highest_filled": -7.34, "lowest_empty": -5.47}}, "dipole_e_Å": 0.5, "other_bonds_since_the_reactants": "In1–Cl130 and H119–Ga127 formed"}, {"state": "the leaving gas", "is": "a molecule of HCl", "lengths_Å": {"Cl128–H125": 1.28}, "stiff_vibrations_per_cm": [2970], "bonded_neighbours_Å": {"H125": "Cl128 1.28", "Cl128": "H125 1.28"}, "bader_charges_e": {"H125": 0.29, "Cl128": -0.29}, "homo_lumo_gap_eV": {"r²SCAN+rVV10": 7.77, "HSE06-D3(BJ)": 8.29}}]}, "structures": {"about": "Positions in Å of the reacting groups and the atoms that hold them, with the vacuum along +z. The slab is periodic in its plane, so two bonded atoms may be printed a cell apart. The minima and saddles are r²SCAN+rVV10's.", "the surface before the step": "In1 4.09 0.00 16.89; In6 4.06 3.54 17.40; N16 5.12 1.80 16.56; N17 2.04 3.54 16.58; N20 5.12 5.27 16.56; H119 7.14 1.79 19.13; H125 4.11 3.54 19.13", "the surface after the step": "In1 4.08 0.00 17.11; In6 4.09 3.52 17.35; N16 5.10 1.77 16.45; N17 2.06 3.54 16.60; N20 5.12 5.28 16.57; H119 6.70 2.08 19.01; Ga127 5.07 2.62 19.61; Cl129 5.42 2.99 21.68; Cl130 4.28 0.33 19.60"}, "notes_on_the_results": {"doubts": ["Off the path, the search met a minimum at -2.15 eV in r²SCAN+rVV10, in which bonds have already changed (In6–H125 parted). So there may be an easier way, and no value counts from it."]}, "run_times": ["relaxations with the learned potential PET-MAD and D3(BJ) (126 atoms): 32 s on 8 vCPUs (Intel Xeon).", "search for the step's paths with the learned potential PET-MAD and D3(BJ), 2 runs (130 atoms): 5,900 to 8,296 s each on 16 vCPUs (AMD EPYC).", "r²SCAN+rVV10 relaxation in our DFT code, with the learned potential PET-MAD choosing the steps, 6 runs (126 to 130 atoms): 92 to 310 s each on 16 vCPUs (AMD EPYC, Intel Xeon).", "r²SCAN+rVV10 single point in our DFT code, with a search for lower electronic states, 6 runs (126 to 130 atoms): 230 to 463 s each on 16 vCPUs (AMD EPYC, Intel Xeon, Intel Xeon 6975P-C).", "r²SCAN+rVV10 relaxation of a molecule in our DFT code, with the learned potential PET-MAD choosing the steps, 2 runs (2 to 4 atoms): 28 to 40 s each on 8 vCPUs (AMD EPYC, Intel Xeon).", "r²SCAN+rVV10 single point of a molecule in our DFT code, with a search for lower electronic states, 2 runs (2 to 4 atoms): 22 to 33 s each on 8 vCPUs (AMD EPYC, Intel Xeon).", "r²SCAN+rVV10 search for saddles and their ends in our DFT code, with the learned potential PET-MAD choosing the steps, 2 runs (130 atoms): 16,435 to 28,915 s each on 16 vCPUs (AMD EPYC, Intel Xeon).", "search for the lowest product with the learned potential PET-MAD and D3(BJ) (130 atoms): 329 s on 16 vCPUs (AMD EPYC).", "rev-vdW-DF2 single point of a molecule in our DFT code, with a search for lower electronic states, 2 runs (2 to 4 atoms): 19 to 42 s each on 8 vCPUs (AMD EPYC, Intel Xeon).", "RPBE single point of a molecule in our DFT code, with a search for lower electronic states, 2 runs (2 to 4 atoms): 9 to 11 s each on 8 vCPUs (AMD EPYC, Intel Xeon).", "HSE06-D3(BJ) single point of a molecule in our DFT code, with a search for lower electronic states, 2 runs (2 to 4 atoms): 22 to 42 s each on 8 vCPUs (AMD EPYC, Intel Xeon).", "ωB97M-V single point of a molecule in our DFT code, with a search for lower electronic states, 2 runs (2 to 4 atoms): 55 to 66 s each on 8 vCPUs (AMD EPYC, Intel Xeon).", "rev-vdW-DF2 single point in our DFT code, with a search for lower electronic states, 4 runs (126 to 130 atoms): 142 to 240 s each on 16 vCPUs (AMD EPYC, Intel Xeon 6975P-C).", "RPBE single point in our DFT code, with a search for lower electronic states, 4 runs (126 to 130 atoms): 120 to 202 s each on 16 vCPUs (AMD EPYC, Intel Xeon 6975P-C).", "HSE06-D3(BJ) single point in our DFT code, with a search for lower electronic states (126 atoms): 2,280 s on 16 vCPUs (Intel Xeon).", "a run of our DFT code that needed more memory, 2 runs (126 to 130 atoms): 1,898 to 1,903 s each on 16 vCPUs (Intel Xeon, Intel Xeon 6975P-C).", "ωB97M-V single point in our DFT code, with a search for lower electronic states, 4 runs (126 to 130 atoms): 86 to 98 s each on one H100.", "HSE06-D3(BJ) single point in our DFT code, with a search for lower electronic states, 3 runs (128 to 130 atoms): 37 to 39 s each on one H100.", "r²SCAN+rVV10 force constants by finite differences in our DFT code, 4 runs (126 to 130 atoms): 1,640 to 3,081 s each on 16 vCPUs (AMD EPYC 9755, Intel Xeon).", "r²SCAN+rVV10 force constants by finite differences in our DFT code, 2 runs (2 to 4 atoms): 85 to 98 s each on 8 vCPUs (AMD EPYC, Intel Xeon)."]}